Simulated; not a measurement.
{"formula": "Mn2In2O7", "space_group": "Fd-3m", "property": "surface energy and band edges", "of": {"face": "(3 1 1)", "terminations": ["O, with 2 Mn (out of Mn3InO2) at 0.71 Å, 2 O at 1.21 Å, O at 1.43 Å, half a plane of O at 1.94 Å, MnIn2 (out of MnIn3) at 2.18 Å and 2 O at 2.42 Å beneath it as cut", "In (out of MnIn3), with half a plane of O at 0.24 Å, O at 1.10 Å, MnInO2 (out of Mn3InO2) at 1.47 Å, O at 1.83 Å, 2 O at 1.96 Å and 2 O at 2.70 Å beneath it as cut"]}, "method": {"name": "r²SCAN+U (U = 1.7 eV on Mn) on a slab", "program": "dft"}, "notes": ["The cut isn't flat, but goes round some atoms.", "The cut breaks 17.8 In–O (2.11 to 2.38 Å) and 8.9 Mn–O (1.89 Å) bonds per nm², for the two new faces together.", "The slab's two sides differ, so its energy and stress are their means, and any pair of numbers is in the order of the terminations.", "With a U, the d or f electrons at a face may have several states, and no other was sought.", "The slab is bare and stoichiometric. A learned potential (PET-OMat) chose its cut.", "The remaining notes are on the crystal's structure and ground state.", "In our tests on oxides, the gap in r²SCAN with a U missed measured ones by 0.5 eV on average, and was about as often too wide as too narrow.", "r²SCAN+U can choose the wrong magnetic order, or give one to a crystal that really has none."], "caution": "Some of these results are doubtful; see the notes after them.", "values": {"mean_surface_energy_J_per_m2": null, "ionisation_energy_eV": null, "electron_affinity_eV": null}, "structure": {"origin_choice": 2, "cell": {"a": 9.734}, "sites": [["Mn", "16c", 0, 0, 0], ["In", "16d", 0.5, 0.5, 0.5], ["O", "8b", 0.375, 0.375, 0.375], ["O", "48f", 0.3309, 0.125, 0.125]], "relaxed_in": "r²SCAN+U (U = 1.7 eV on Mn)", "starting_structure": "a calculated one from the Materials Project", "slab": {"atoms": 132, "thickness_A": 17.6, "surface_cell": {"a": 6.88, "b": 11.92, "gamma": 106.8}}}, "ground_state": {"method": "r²SCAN+U", "program": "dft", "energy_above_hull_meV_per_atom": 0, "magnetic_order": "ferromagnetic"}, "notes_on_the_results": {"notes": ["As cut, the slab has an electric field inside, from a polar cut or from charge that passes between its sides, and it wasn't relaxed. Another termination of this face needn't have one. Such a field tilts a slab's levels, and makes its energy depend on its thickness. So its figures are unreliable, and none is given as a value.", "The remaining notes are on the crystal's structure and ground state.", "The gap depends on the magnetic order: on the k-points of the final runs in r²SCAN+U, an order with opposed spins at +12.9 meV per Mn has a gap about 0.4 eV wider than the given order's."], "on_the_method": {"known_error": "None applies, since it gives no value."}}, "run_times": {"this_property": ["The learned potential PET-OMat, first guess at the structure, which DFT may not use (22 atoms): 7 s on 4 vCPUs (Intel Xeon).", "The learned potential PET-OMat, screening and relaxations of candidate slabs, 6 runs: from 8 s (at most 96 atoms) to 5.4 min (at most 200 atoms, 4 faces) on 16 vCPUs, summing to 13 min.", "r²SCAN+U single point, 8 runs (spin-polarised): from 13 s (22 atoms, 45 k-points) to 6.7 min (22 atoms, 768 k-points) on 4 vCPUs, summing to 16 min.", "r²SCAN+U single point, 8 runs (spin-polarised): from 6 s (66 atoms, 64 k-points, cell with vacuum) to 68 s (132 atoms, 40 k-points, cell with vacuum) on one H100 GPU, summing to 3.3 min.", "r²SCAN+U single point, 8 runs (spin-polarised): from 33 s (66 atoms, 4 k-points, cell with vacuum) to 13 min (110 atoms, 32 k-points, cell with vacuum) on 16 vCPUs (AMD EPYC), summing to 24 min.", "r²SCAN+U single point, 4 runs (spin-polarised, cell with vacuum): from 5.6 min (132 atoms, 6 k-points) to 22 min (132 atoms, 40 k-points) on 32 vCPUs, summing to 67 min.", "r²SCAN+U relaxation in a fixed cell, 4 runs (spin-polarised, cell with vacuum): from 91 s (66 atoms, 6 k-points, 6 steps) to 33 min (110 atoms, 18 k-points, 14 steps) on 16 vCPUs (AMD EPYC), summing to 46 min.", "r²SCAN+U relaxation in a fixed cell (176 atoms, 18 k-points, spin-polarised, cell with vacuum, 8 steps): 19 min on 32 vCPUs (AMD EPYC).", "r²SCAN+U single point with band energies (176 atoms, 32 k-points, bands at 15 k-points, spin-polarised, cell with vacuum): 26 min on 32 vCPUs (AMD EPYC).", "r²SCAN+U single point with band energies (22 atoms, 3×3×3 k-mesh, bands at 1 k-point, spin-polarised): 8 s on 4 vCPUs (Intel Xeon 6975P-C).", "r²SCAN+U single point with band energies (110 atoms, 9 k-points, bands at 14 k-points, spin-polarised, cell with vacuum): 4.3 min on 16 vCPUs (AMD EPYC).", "HSE06 single point with band energies (22 atoms, 3×3×3 k-mesh, bands at 1 k-point, spin-polarised): 21 s on 16 vCPUs (AMD EPYC).", "HSE06 single point (110 atoms, 9 k-points, spin-polarised, cell with vacuum): 2.8 h on 32 vCPUs (AMD EPYC).", "HSE06 single point (66 atoms, 4 k-points, spin-polarised, cell with vacuum): 3.0 min on 16 vCPUs (AMD EPYC).", "Together these used 174 vCPU-hours and 3.3 min of an H100.", "These runs were for 7 cuts of its faces together."]}}